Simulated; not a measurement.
{"formula": "CsUSe3", "space_group": "Pm-3m", "property": "orbital make-up of the electronic states", "method": {"name": "r²SCAN+rVV10, with Löwdin's projections of the states", "program": "our DFT code", "known_error": "In our tests on 61 crystals, our DFT code and VASP agreed within 0.05 eV on a centre and 1 point on a share nine times in ten, but another choice of orbitals often changes a share by 10 to 60% of itself, and typically moves a centre by 0.1 eV, or by 0.3 for an early metal's d and 0.7 for a metal's p."}, "notes": ["Our DFT code projects the states on free atoms' orbitals, made orthogonal by Löwdin's method, and our own script averages over energy, so counts and shares are approximate.", "A shell's centre is the mean energy of the middle 80% of its filled states, over all its element's atoms, and its marks are the means around their 10% and 90% points. Its count includes its share of the bonds, so a formally empty shell has one too.", "Energies are from the valence-band top, and states are counted down to −12 eV, or −17 for Cs 5p, U 6d and Se 4p. A shell may have gaps between its marks, so its centre is a mean and needn't be a level. Weight in a distant band can pull a mark far out, and the centre too.", "In reality the 5f states of U are much changed by spin–orbit coupling and by correlation, which are left out, so their figures are only a rough guide.", "The shares of the highest filled and the lowest empty state are means over any states that are degenerate with them. Those within 0.3 eV can differ, since a flatter band nearby can outweigh that state.", "The rest of the states lies in shells that aren't named, such as most elements' outer s, or in no orbital, as between the atoms. Most metals' empty p shells aren't projected on, so their neighbours' counts and shares take in part of that weight.", "The empty d shell of Cs isn't projected on, so the other atoms' shares take in part of that weight.", "The d shell of U is wide enough to take in part of the neighbours' states, so its weight in the filled states can be too high.", "These states are calculated without spin–orbit coupling, which would split Cs 5p and Se 4p, and could mix or swap the make-up of the band edges.", "The remaining notes are on the crystal's structure and ground state.", "A partly filled 5f shell has several states in r²SCAN, and a calculation can end in one that is up to 0.1 eV per atom above the lowest, with another gap and another ranking of the magnetic orders.", "The ground state's moments on uranium are the spins alone, without the orbital moments that spin–orbit coupling brings. The real moments on uranium, and their order, may be quite different, or they may vanish.", "r²SCAN puts the filled 5f levels of uranium too high and the empty ones too low, so the real gap may be much wider than r²SCAN's.", "The ground state's two gaps alone don't show whether spin–orbit coupling has inverted the bands.", "With spin–orbit coupling a gap in r²SCAN+rVV10 is usually too narrow, unless the bands are inverted, so it needn't be nearer the real one than the gap without.", "r²SCAN+rVV10 can choose the wrong magnetic order, or give one to a crystal that really has none."], "values": {"filled_shells": {"Cs 5p": {"electrons_per_atom": 6.0, "centre_eV": -7.82, "lower_mark_eV": -7.9, "upper_mark_eV": -7.7}, "U 6d": {"electrons_per_atom": 2.7, "centre_eV": null, "lower_mark_eV": null, "upper_mark_eV": -2.0}, "U 5f": {"electrons_per_atom": 2.9, "centre_eV": -1.23, "lower_mark_eV": -2.3, "upper_mark_eV": -0.6}, "Se 4p": {"electrons_per_atom": 4.4, "centre_eV": -2.07, "lower_mark_eV": -3.5, "upper_mark_eV": -0.8}}, "shares_within_0.3_eV_of_the_valence_band_top_percent": {"Se 4p": 92, "U 5f": 7, "the rest": 1}, "shares_within_0.3_eV_of_the_conduction_band_bottom_percent": {"U 5f": 80, "Se 4p": 13, "U 6d": 3, "the rest": 4}, "shares_of_the_highest_filled_state_percent": {"Se 4p": 100}, "shares_of_the_lowest_empty_state_percent": {"U 5f": 80, "Se 4p": 8, "U 6d": 6, "the rest": 5}}, "structure": {"cell": {"a": 5.453}, "sites": [["Cs", "1a", 0, 0, 0], ["U", "1b", 0.5, 0.5, 0.5], ["Se", "3c", 0, 0.5, 0.5]], "relaxed_in": "r²SCAN+rVV10", "starting_structure": "a calculated one from the Alexandria database"}, "ground_state": {"method": "r²SCAN+rVV10", "program": "our DFT code", "energy_above_hull_meV_per_atom": 0, "magnetic_order": "antiferromagnetic"}, "notes_on_the_results": {"notes": ["Part of U 6d lies far down, among the s bands, which pull its lower mark down to −12.3 eV, and can pull its centre too, which comes out at −4.27 eV, so neither is given as a value.", "The highest energy at which Cs 5p holds most of the states is −7.74 eV, and the next band begins 3.35 eV above that."]}, "run_times": {"this_property": ["Our DFT code, r²SCAN+rVV10 single point with density of states (10 atoms, 5×5×5 k-mesh, 9×9×9 k-mesh for the density of states, spin-polarised): 44 s on 16 vCPUs (Intel Xeon)."]}}